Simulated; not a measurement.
{"film": "amorphous Ga–Zn oxide (Ga:Zn = 2:1)", "defect": "an oxygen vacancy", "method": "Plane-wave PAW DFT in VASP 6.6.1, with the potentials In_d, Ga_d_GW, Zn, O and H, at 450 eV, in a periodic amorphous cell of about 72 metal atoms, made self-consistent at the one k-point (¼, ¼, ¼). Each run begins with a rough one in PBEsol, which in a charged cell gives a BRMIX warning, as it starts from neutral atoms. Every run is a single point at a structure that r²SCAN relaxed in our DFT code, in a cell that a learned potential had quenched. A defect's structure is a minimum from a search about one site. It needn't be the lowest there, nor its charge the stable one. The cell has one defect for about 100 O, and a uniform background cancels any charge. Its O are matched to the perfect film's by the least movement, which also names any vacant site, and a distance from the defect is from the nearest of that site and its H. r²SCAN and LAK are meta-GGAs, and HSE06 is a screened hybrid. A shift is a core electron's binding energy, as XPS sees it, less its element's mean in the perfect cell. An initial-state shift has no hole, and is that of the depth of r²SCAN's 1s level, for the metals too. A shift with the hole comes from the cost in total energy of taking an electron from one atom's O 1s, In 3d, Ga 2p or Zn 2p shell and out of the cell, while the valence electrons relax, without spin, and the atoms and the other core electrons are held. That cost less the 1s level's depth is set against its mean over eight O, or two atoms of that metal, drawn at random from the perfect cell, and the difference is added to the initial-state shift. A defect's cell is aligned with the perfect one on the levels of the half of the atoms that lie furthest from the defect. The atoms described are any hydroxyl's O, the nearest metal to any H on metal and, where electrons are trapped, the nearby metal or pair of metals whose spheres gain most s electrons in r²SCAN. Beside an H, those must also match the metals that hold the electrons in our DFT code. If that leaves no O or no metal, the most changed one is added, which is that within 4 Å whose 1s level the defect moves most, up or down. In, Ga and Zn count as bonded to O within 2.65, 2.35 and 2.5 Å, and to H within 2.45, 2.2 and 2.25, and H to O within 1.3.", "film's_making": "The film is modelled by 8 cubic, periodic and stoichiometric cells of 168 atoms, with no surface and no hydrogen of their own. A learned potential cooled each from a melt, at 10 K/ps from 1,900 to 700 K, at no pressure. r²SCAN relaxed the cells to zero pressure, though a cube keeps a shear stress of about 1 GPa, and aged them: it put a vacancy (neutral, and +2) or a proton at each O, or a hydride beside each metal atom, relaxed, undid that and relaxed again, and kept any form that was over 0.04 eV lower with no O–O or metal–metal bond. A wider search can still find lower ones. A sputtered or ALD film isn't made so, and its structure may differ.", "known_errors": "An initial-state shift can have the wrong sign beside a defect: in our first 450 or so defects, r²SCAN's hole added 0.4 to 1.0 eV at a hydroxyl, and took 0.3 to 1.0 eV from a metal with trapped electrons, 0.2 ± 0.1 from a hydride's metal and 0.1 ± 0.2 from an O beside a vacancy. Beside a charged defect that was alone, with no free carriers, the shifts would be roughly 0.2 eV higher for each positive charge and lower for each negative one, which can be 100% of them, and that isn't added. The few drawn atoms leave the zero of the shifts with a hole unsure by about 0.04 eV, or 8% of a shift of 0.5 eV. In five defects' cells, a cutoff of 600 eV or four k-points moved r²SCAN's shifts by at most 0.01 eV, or 2% of their mean size. Between gases, such shifts were within about 5% of those of PySCF with all electrons, though each metal had only two or three gases. No larger cell was tried, and no second code has repeated a film.", "lab_check": "Against hydroxyls' measured O 1s shifts in eight crystalline hydroxides and oxyhydroxides, r²SCAN's were 14% (0.16 eV) off on average, mostly too small, which passes our bar of 25%. LAK's and HSE06's were 12% off. In amorphous InGaZnO₄, ZnGa₂O₄ and ZnAl₂O₄, seven separations of O 1s from a metal's line, less the same in that metal's own oxide, were 92% (0.23 eV) off in r²SCAN, which misses that bar, though the sources themselves scatter by 0.1 to 0.3 eV. The shifts of metal–metal bonds in GaSe and InSe had the right sign and were 33% too small, but are too few for a test. No shift at a vacancy or a hydride was checked.", "series": "XPS shifts: oxygen vacancies in amorphous Ga–Zn oxide (Ga:Zn = 2:1)", "cell": {"name": "cell 1, site 96", "atoms_with_no_defect": "Ga48 Zn24 O96", "side_Å": 12.83, "film's_density_g/cm³": 5.08}, "charge": "+2", "metals_about_the_vacant_site_in_the_perfect_film": "Ga2Zn", "atoms_within_4_Å_of_the_defect_or_described_below,_by_their_numbers_in_this_cell,_xyz_in_Å": "the vacant site: 0.00 0.00 0.00; O 76: -1.68 -0.79 0.19; Ga 17: -0.93 -0.78 -1.60; Ga 12: -1.21 -0.27 1.92; Zn 53: 0.03 2.43 0.42; O 153: 0.81 -0.73 -2.25; O 141: -0.34 1.42 2.11; O 158: 0.38 2.43 -1.46; O 79: 2.71 0.94 -0.78; O 103: -1.54 0.71 -2.51; Ga 3: 2.54 -0.73 -1.60; O 102: -0.43 -1.86 2.49; O 128: 2.10 0.41 2.36; Ga 44: 2.94 1.34 1.00; O 93: -1.87 2.92 -0.21; O 123: 2.71 -2.14 -0.40; O 121: -1.70 -2.44 -1.88; Ga 26: -2.59 -2.49 -0.22; Zn 70: 0.47 0.78 -3.54; Ga 25: -1.66 2.59 -1.99; Ga 4: 2.16 2.46 -1.86; O 118: -2.61 0.61 2.86; O 101: 2.28 3.08 0.97", "about_this_form": ["The film doesn't go back once this defect is undone, so its changes include a lasting rearrangement."], "atoms": [{"line": "O 1s of atom 118", "is": "the most changed O within 4 Å", "neighbours_(and_how_many_O_each_metal_has)": "Zn at 1.86 Å (3 O), Ga at 1.90 Å (4 O), Ga at 1.90 Å (4 O)", "from_the_defect_Å": 3.92, "in_the_perfect_film": "Ga at 1.81 Å (4 O), Zn at 1.91 Å (4 O), Zn at 1.94 Å (4 O)", "moved_from_there_Å": 1.06, "initial-state_shift_in_r²SCAN_eV": 0.7, "of_which_the_change_from_the_perfect_film_eV": 1.15, "shift_with_the_hole_eV": {"r²SCAN": 0.64, "LAK": 0.65, "HSE06": 0.69}}, {"line": "Ga 2p of atom 12", "is": "the most changed metal within 4 Å", "neighbours": "O at 1.86, 1.87, 1.90 and 1.91 Å; nearest metal Ga at 2.87 Å", "from_the_defect_Å": 2.28, "in_the_perfect_film": "O at 1.85, 1.85, 1.86 and 1.89 Å; nearest metal Zn at 2.94 Å", "moved_from_there_Å": 0.5, "initial-state_shift_in_r²SCAN_eV": 0.91, "of_which_the_change_from_the_perfect_film_eV": 0.71, "shift_with_the_hole_eV": {"r²SCAN": 0.87, "LAK": 0.9, "HSE06": 0.94}}], "other_atoms_within_4_Å": {"columns": "the atom (and its neighbours), its distance from the defect in Å, its initial-state shift in r²SCAN, and the change in that from the perfect film, in eV", "rows": ["O 76 (Ga3, was Ga2Zn) 1.87 0.91 0.90", "Ga 17 (4 O) 2.00 0.53 0.40", "Zn 53 (5 O, was 4 O) 2.46 0.53 0.23", "O 153 (Ga2Zn, was Ga2Zn2) 2.50 0.61 -0.02", "O 141 (Ga2Zn2, was Ga2Zn) 2.57 0.86 0.44", "O 158 (Ga2Zn, was Ga2Zn2) 2.86 -0.22 0.21", "O 79 (Ga3) 2.97 0.69 -0.03", "O 103 (Ga2Zn2) 3.02 0.29 0.37", "Ga 3 (4 O) 3.09 0.31 -0.07", "O 102 (Ga3) 3.14 0.76 0.26", "O 128 (Ga2Zn) 3.19 0.21 -0.04", "Ga 44 (4 O) 3.39 0.37 -0.20", "O 93 (Ga2Zn) 3.47 -0.36 -0.37", "O 123 (Ga3) 3.48 0.87 -0.04", "O 121 (Ga2Zn) 3.52 0.22 0.10", "Ga 26 (4 O) 3.60 0.26 0.47", "Zn 70 (5 O) 3.65 0.41 0.14", "Ga 25 (5 O) 3.67 -0.03 -0.11", "Ga 4 (4 O) 3.77 0.10 -0.12", "O 101 (Ga3Zn, was Ga2Zn) 3.95 0.68 -0.20"]}, "initial-state_shifts_in_r²SCAN_of_the_cell's_95_O": {"mean_change_from_the_perfect_film_of_the_13_within_4_Å_eV": 0.21, "greatest_eV": {"here": 1.2, "at_the_same_sites_in_the_perfect_film": 0.99}, "number_over_+0.8_eV": {"here": 6, "at_the_same_sites_in_the_perfect_film": 5}}, "rough_addition_to_the_shifts_beside_the_defect_if_it_were_alone,_with_no_background_or_free_carriers,_as_a_point_charge_in_the_film's_calculated_static_permittivity_eV": 0.5, "mean_seconds_for_one_hole_on_16_vCPUs,_with_the_last_two_starting_from_r²SCAN's_orbitals": {"the start in PBEsol": 278, "r²SCAN": 338, "LAK": 352, "HSE06": 3195}, "run_times": ["r²SCAN ground state, with core levels and field gradients, in VASP, 2 runs (167 to 168 atoms): 494 to 550 s each on 16 vCPUs (Intel Xeon).", "single points with a core hole in r²SCAN, then LAK, then HSE06, in VASP, 2 runs (167 atoms): 4,112 to 4,216 s each on 16 vCPUs (AMD EPYC).", "LAK ground state, with core levels and field gradients, in VASP (167 atoms): 589 s on 16 vCPUs (Intel Xeon).", "HSE06 ground state, with core levels and field gradients, in VASP (167 atoms): 3,081 s on 16 vCPUs (AMD EPYC)."]}